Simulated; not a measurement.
{"formula": "Ag(C6H4N2)2(NO3)", "space_group": "C2", "property": "relaxed structure and formation energy", "method": {"name": "r²SCAN+rVV10", "program": "dft", "known_error": "On molecular and organic crystals with hydrogen in our tests, none with a Hubbard U, it put 14 formation energies 0.1 eV per atom below their measured enthalpies, and made volumes 5% too small, on average. Its competing phases and elements may have used any of our builds. Put on one zero, their energies agreed within 0.13 meV per atom in nine of ten, but about one magnetic run in fifty ended in another state."}, "notes": ["The hull is built from a list of measured and predicted phases of these elements, in the same method. Most of those were relaxed by a learned potential and then loosely by DFT, which in a few left the potential's cell as it was.", "In our tests the cohesive energies of 22 transition metals missed by 0.4 eV per atom on average, and a compound carries its elements' errors in proportion.", "The formation energy leaves out zero-point energy, which matters with so much hydrogen.", "An organic compound can lie far above the hull and still keep, since its bonds change only over high barriers.", "A label such as C1 counts that element's sites, in the structure's order.", "The formation energy is relative to fcc Ag, graphite, O₂ molecules, N₂ molecules and H₂ molecules.", "Our list of phases has no other structure of this formula, so none was compared.", "r²SCAN+rVV10 puts Cu's and Ag's filled d levels too high, so such a compound's gap is typically 0.6 to 1.1 eV too narrow, and can close."], "structure": {"cell": {"a": 27.087, "b": 6.385, "c": 3.535, "beta": 94.25}, "sites": [["Ag", "2a", 0, -0.0046, 0], ["C", "4c", 0.096, 0.2566, 0.0374], ["C", "4c", 0.1107, 0.9201, 0.8397], ["C", "4c", 0.1449, 0.3141, 0.0059], ["C", "4c", 0.1604, 0.9677, 0.7965], ["C", "4c", 0.178, 0.1696, 0.88], ["C", "4c", 0.1917, 0.8086, 0.667], ["O", "2b", 0, 0.3635, 0.5], ["O", "4c", 0.0347, 0.6582, 0.3624], ["N", "2b", 0, 0.559, 0.5], ["N", "4c", 0.0792, 0.0626, 0.9554], ["N", "4c", 0.2159, 0.6745, 0.5613], ["H", "4c", 0.0691, 0.3664, 0.1348], ["H", "4c", 0.0957, 0.7659, 0.7727], ["H", "4c", 0.1571, 0.4707, 0.0823], ["H", "4c", 0.2162, 0.2091, 0.8445]], "relaxed_in": "r²SCAN+rVV10", "before_relaxation": {"source": "a measured one from the Crystallography Open Database", "space_group": "C2", "cell": {"a": 27.356, "b": 6.535, "c": 3.72, "beta": 92.48}, "sites": [["Ag", "2a", 0, 0, 0], ["C", "4c", 0.0973, 0.2498, 0.039], ["C", "4c", 0.1095, 0.9246, 0.837], ["C", "4c", 0.1449, 0.3013, 0.016], ["C", "4c", 0.1593, 0.9668, 0.8027], ["C", "4c", 0.1778, 0.1557, 0.89], ["C", "4c", 0.1901, 0.8086, 0.666], ["O", "2b", 0, 0.3817, 0.5], ["O", "4c", 0.0338, 0.6626, 0.368], ["N", "2b", 0, 0.5697, 0.5], ["N", "4c", 0.0782, 0.0657, 0.9528], ["N", "4c", 0.2138, 0.6779, 0.553], ["H", "4c", 0.0761, 0.3492, 0.1203], ["H", "4c", 0.0978, 0.7948, 0.7782], ["H", "4c", 0.1557, 0.4313, 0.0824], ["H", "4c", 0.2107, 0.1864, 0.8679]]}}, "values": {"formation_energy_eV_per_atom": 0.029, "energy_above_hull_meV_per_atom": 428, "cohesive_energy_eV_per_atom": 5.04, "band_gap_eV": 1.87, "gap_is_direct": true, "least_direct_gap_eV": 1.87, "density_g_per_cm3": 2.06, "volume_Å3_per_atom": 10.51, "magnetic_order": "none", "dimensions_of_bonding": 1, "is_polar": true, "nearest_neighbours_Å": {"C–H": 1.08, "C–N": 1.16, "O–N": 1.25, "C–C": 1.38, "Ag–N": 2.2}, "neighbours": {"Ag": "2 N at 2.20 Å (158° apart) and 4 O (2 at 2.64 and 2 at 2.94 Å) [2 more O at 3.30 Å]", "C1 and C2": "1 H at 1.08 Å, 1 N at 1.33 to 1.34 Å and 1 C at 1.39 to 1.40 Å (N–C–C 122°)", "C3 and C5": "1 H at 1.08 Å and 2 C at 1.38 to 1.40 Å (C–C–C 118 to 120°)", "C4": "3 C (2 at 1.40 and 1 at 1.42 Å)", "C6": "1 N at 1.16 Å and 1 C at 1.42 Å (N–C–C 178°)", "O1": "1 N at 1.25 Å and 2 Ag at 2.94 Å", "O2": "1 N at 1.26 Å and 1 Ag at 2.64 Å (N–O–Ag 110°)", "N1": "3 O (1 at 1.25 and 2 at 1.26 Å)", "N2": "2 C at 1.33 and 1.34 Å (119° apart) and 1 Ag at 2.20 Å", "N3": "1 C at 1.16 Å", "H1, H2, H3 and H4": "1 C at 1.08 Å"}, "shortest_distances_of_other_pairs_Å": {"Ag–C": 3.08, "Ag–Ag": 3.53}, "lowest_mixture_of_other_formulas": [{"formula": "NH4CH2O2N", "space_group": "Ibam", "share_of_atoms": 0.427, "formation_energy_eV_per_atom": -0.731, "structure_is_from": "the Materials Project"}, {"formula": "C", "share_of_atoms": 0.366}, {"formula": "N2", "space_group": "P4_2/mnm", "share_of_atoms": 0.086, "formation_energy_eV_per_atom": -0.047, "structure_is_from": "the Materials Project"}, {"formula": "NH4HCO3", "space_group": "Pccn", "share_of_atoms": 0.086, "formation_energy_eV_per_atom": -0.965, "structure_is_from": "the Materials Project"}, {"formula": "Ag", "share_of_atoms": 0.035}], "energy_above_that_mixture_meV_per_atom": 428}, "measured": ["Measured at an unlisted temperature: a = 27.356 Å, b = 6.535 Å, c = 3.720 Å and β = 92.48° (Inorganic Chemistry, 2004; COD 4310271). The relaxed volume is 8.2% smaller. In the measured cell, the relaxed fractional coordinates put every atom but H within 0.12 Å of its measured place, and every H within 0.26 Å. A measured place of H is often rough, above all where it was found with X-rays, which hardly see H and put it too near the atom that it is bonded to. One N atom's 3 nearest O in the measured crystal lie at a mean of 1.23 Å, and in the relaxed one the same atoms lie at a mean of 1.26 Å. Either the calculation or the measurement may be at fault, since published coordinates are often much less sure than the cell.", "Measured: volume 11.46 Å³/atom (293 K, diffraction)."], "notes_on_the_results": {"notes": ["DFT reaches this structure both by itself and after a learned potential has taken the relaxation's first steps. No distortion of lower symmetry was looked for, except any that an order of spins or orbitals brings, so the crystal may be unstable against one.", "Its volume ends 8% smaller than in the measured structure from which it began. The calculation leaves out thermal and zero-point expansion.", "Through its 4 O, Ag shares corners with 2 Ag (Ag–O–Ag 74°) and 4 N. Through its 3 O, N1 shares corners with 4 Ag. That count leaves out C.", "The strongest bonds, judged by their lengths, form chains, and the shortest contact between those is O–H at 2.26 Å. Between atoms other than H it is Ag–O at 2.94 Å.", "No moments survive from a start with parallel spins.", "The band gap is direct, at the zone-boundary point k = (1, 0, −0.5). Here k is in the reciprocal axes of the conventional cell."]}, "run_times": {"relaxation_and_ground_state": ["The learned potential PET-MAD, first guess at the structure, which DFT may not use (29 atoms): 33 s on 4 vCPUs (AMD EPYC).", "r²SCAN+rVV10 single point, 2 runs (29 atoms, 30 k-points, spin-polarised): 12 to 13 s each on 16 vCPUs (AMD EPYC).", "r²SCAN+rVV10 relaxation, 5 runs (29 atoms): from 9 s (18 k-points, 5 steps) to 23 s (30 k-points, 13 steps) on 16 vCPUs (AMD EPYC), summing to 70 s.", "r²SCAN+rVV10 single point with band energies, 3 runs (29 atoms, 40 k-points): from 9 s (bands at 15 k-points) to 15 s (bands at 66 k-points) on 16 vCPUs (AMD EPYC), summing to 34 s.", "Together these used 37 vCPU-minutes."]}}